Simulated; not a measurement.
{"formula": "Sc2Rh5Sn", "space_group": "Pbam", "property": "optical response and colour of a metal", "method": {"name": "r²SCAN", "program": "dft", "known_error": "In our tests on 21 metals, its reflectance near 633 nm missed the measured one by 4 percentage points in the median, but by 19 to 28 in copper, TiN and AuAl₂, and in an earlier test by 38 in VN."}, "notes": ["The spectrum is that of independent particles, without local fields or spin–orbit coupling. The free electrons' damping isn't calculated, but taken as 0.1 eV. The transitions between bands are smeared by 0.1 eV, and their lifetimes, which would smooth peaks and dips, are left out.", "A reflectance is a flat surface's at normal incidence, and the colour is that of its mirror reflection in daylight. They and ε are means over polarisations. The film is free-standing and has that mean ε, and the sunlight is AM1.5G. The sphere is far smaller than the wavelength, and a value for a range is a mean over photon energy.", "The lowest plasmon is taken as the first energy at which ε₁ rises through zero with an ε₂ under 2, or under 5 if that zero is sharp. The strongest peak of energy loss can lie far higher. Over 8 eV ε₁ often grazes zero, so the plasmon can be many eV wide, and another zero could have counted. Its energy hasn't been tested against measurement."], "structure": {"cell": {"a": 5.506, "b": 10.938, "c": 4.139}, "sites": [["Sc", "4g", 0.1858, 0.1401, 0], ["Rh", "2b", 0, 0, 0.5], ["Rh", "4g", 0.2018, 0.3845, 0], ["Rh", "4h", 0.059, 0.7522, 0.5], ["Sn", "2d", 0, 0.5, 0.5]], "relaxed_in": "r²SCAN", "starting_structure": "a calculated one from the Alexandria database"}, "values": {"unscreened_plasma_energy_of_free_electrons_eV": 3.08, "least_unscreened_plasma_energy_over_polarisations_eV": 2.9, "polarisation_of_plasmon_and_onset": "none, as they are those of the mean ε", "lowest_plasmon_eV": 11.54, "interband_onset_eV": null, "reflectance_percent": {"450 nm": 56, "550 nm": 56, "633 nm": 54, "650 nm": 53}, "permittivity_at_633_nm": {"ε1": 9.8, "ε2": 26}, "interband_ε2": {"0.5 eV": 90, "0.75 eV": 50, "1 eV": 34, "1.25 eV": 20, "1.5 eV": 18, "2 eV": 26, "3 eV": 18, "5 eV": 9.2}, "colour_CIELAB": {"L*": 79, "a*": -2, "b*": -1, "C*": 2}, "sunlight_absorbed_by_an_opaque_piece_percent": 43, "daylight_through_a_10_nm_film_percent": 16, "width_of_hyperbolic_range_eV": 0.0, "absorption_of_a_small_sphere_in_water_um2_per_um3": {"400 to 700 nm": 11, "700 to 1350 nm": 5.4}, "mean_interband_ε2_from_800_to_2500_nm": 38}, "ground_state": {"method": "r²SCAN", "program": "dft", "energy_above_hull_meV_per_atom": 0, "magnetic_order": "none"}, "notes_on_the_results": {"notes": ["The free electrons' plasma energy is 3.08 eV (3.2 along a, 2.9 along b and 3.1 along c). The mean ε₁ first rises through zero at 1.31 eV, but with an ε₂ of 19 that is too damped to count as a plasmon. The lowest zero that is sharp, or has little loss, is the plasmon at 11.54 eV.", "Up to 8 eV, the mean ε₂ of the transitions between bands has a local peak of 28 at 2.3 eV. It is already over 1 at 0.3 eV, the lowest energy that is looked at, so no onset is given. A clear window, in which it stays under 1 just above the plasmon, is looked for only where the plasmon lies under 5 eV.", "Between 0.5 and 5 eV, a small sphere of it in water absorbs with its most prominent peak at 1.36 eV, where its cross-section for each volume is 7.3 μm² per μm³ and ε is 1.2 + 18i for the polarisation that absorbs most. By 5 eV that cross-section has risen further, to 58. The sphere's plasmon needs ε₁ near −3.5 and a small ε₂.", "From 2.63 eV to 3.01 eV, ε₁ is negative for one polarisation and positive for another, and that is the widest of several such stretches. But to count as hyperbolic it has to be larger in size than ε₂ in both, and no such range is 0.05 eV wide. Within that stretch it comes nearest at 2.80 eV, where ε is −5.7 + 19i along a, −3.4 + 23i along b and 3.9 + 18i along c."]}, "run_times": {"this_property": ["r²SCAN single point with independent-particle optics (16 atoms, 240 k-points, 120-point k-mesh for the optics, 270 bands, k·p interpolation between the k-points): 2.9 min on 4 vCPUs (AMD EPYC)."]}}